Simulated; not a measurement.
{"material": "amorphous Zn₅₈In₁₈W₁₃Zr₁₁ oxide", "family": "amorphous oxide semiconductors", "design": {"base": "Zn", "second": "W", "second_percent": 13, "third": "In", "third_percent": 18, "fourth": "Zr", "fourth_percent": 11}, "nominal_atomic_percent": {"In": 7.32, "O": 59.35, "W": 5.28, "Zn": 23.58, "Zr": 4.47}, "method": "One cell of this glass, which learned potentials quenched from the melt and DFT then relaxed. One cell's values scatter about the glass's. Springs kept the hot anions from pairing. So fast a quench leaves more disorder than a real glass has, and the composition may really crystallise or unmix. VASP then calculated the cells in r²SCAN+rVV10 at one k-point, without spin. A cell counts as relaxed if no force is over 0.15 eV/Å. A learned potential proposes how the ions follow a strain or a field, and directions in which it slides are pinned. That can leave one cell's modulus a fifth too high. The moduli are Voigt's averages, an upper bound. Neighbours are counted within 1.32 times the cation's usual distance to its three nearest anions, and their means are over the cations. The mean bond length averages each kind of bond's median. The formation energy is from the elements' crystals and molecules, whose runs had their own cutoff and k-meshes, with no correction. The electrons' responses are plain r²SCAN's. The spectrum is of independent electrons on a finer mesh, with the empty bands raised by HSE06's shift. Tauc's line is fitted where α is 30,000 to 200,000 per cm, and no gap is given where it ends well below the cells' lowest transitions. The index is at 633 nm, from ε∞ in a finite field, with that spectrum's dispersion.", "check_against_measurements": {"summary": "Against measurements on dense films and bulk glasses of oxides and oxynitrides, this method's mean error, and its root-mean-square error in a change, were: density 1% low and 5% (45 cases); Young's modulus 18% low and 21% (29 cases); index 1% high and 3% (34 cases); dielectric constant κ 3% low and 37% (76 cases); Tauc gap 13% low and 23% (31 cases, and 1 with no value). Over amorphous materials of all sorts, they were 1% high and 2% for 50 bond lengths, and 1% high and 13% for 53 coordination numbers. No formation energy or thermal conductivity was compared.", "properties": {"density": {"bar": "met", "least_change_taken_as_resolved": "12%"}, "Young's modulus": {"bar": "missed, with an error in a change of 21% (23% among films), against a bar of 11% and 64% for predicting no change", "least_change_taken_as_resolved": "26%"}, "refractive index": {"bar": "missed, with an error in a change of 4.1% among films, against a bar of 3.5% and 19% for predicting no change", "least_change_taken_as_resolved": "7%"}, "dielectric constant κ": {"bar": "missed, with an error in a change of 37% (45% among films), against a bar of 15% and 90% for predicting no change", "least_change_taken_as_resolved": "57%"}, "mean bond length": {"bar": "missed, with an error in a change of 2.7% among films, against a bar of 2% and 22% for predicting no change", "least_change_taken_as_resolved": "4%"}, "mean coordination number": {"bar": "missed, with an error in a change of 13% (15% among films), against a bar of 10% and 69% for predicting no change", "least_change_taken_as_resolved": "17%"}}}, "atoms_in_the_cell": {"In": 6, "O": 58, "W": 6, "Zn": 23, "Zr": 4}, "density_g_per_cm3": 6.069, "youngs_modulus_gpa": 87.98, "mean_coordination": 4.744, "mean_bond_length_angstrom": 2.017, "formation_energy_ev_per_atom": -2.02, "bulk_modulus_gpa": 96.244, "shear_modulus_gpa": 32.642, "failures": [], "structure_from_the_learned_potential": {"cubic_cell_side_angstrom": 10.808, "positions_angstrom": {"In": [[8.184, 8.231, 3.017], [3.282, 8.457, 7.618], [8.954, 6.875, 6.937], [4.315, 1.47, 6.705], [0.227, 10.216, 3.365], [7.705, 0.352, 1.143]], "O": [[6.82, 7.278, 9.69], [4.508, 6.606, 7.519], [7.11, 6.002, 7.346], [3.636, 3.05, 10.332], [4.52, 4.22, 1.713], [0.539, 7.976, 3.293], [2.675, 8.307, 5.604], [4.805, 5.705, 4.6], [9.001, 7.607, 1.196], [6.769, 1.334, 2.842], [8.23, 6.717, 4.662], [7.035, 3.575, 5.802], [2.769, 1.034, 5.387], [9.185, 2.304, 4.092], [9.355, 7.898, 8.887], [10.119, 5.246, 7.363], [1.602, 9.95, 7.981], [4.88, 9.541, 4.379], [6.49, 10.034, 10.304], [9.287, 10.068, 2.367], [9.103, 10.56, 10.427], [2.215, 9.981, 2.973], [5.721, 1.597, 8.226], [0.321, 10.762, 5.3], [6.6, 9.362, 1.964], [4.636, 10.024, 6.961], [3.849, 3.595, 6.338], [10.481, 4.383, 2.644], [1.79, 7.248, 8.545], [2.125, 0.868, 10.639], [9.177, 2.185, 1.249], [4.103, 1.199, 2.372], [1.032, 2.982, 6.052], [7.914, 9.599, 4.853], [2.651, 1.684, 8.114], [1.121, 9.066, 0.43], [1.779, 5.73, 5.748], [8.411, 2.729, 8.894], [6.643, 4.824, 3.275], [5.971, 6.79, 1.608], [6.153, 0.754, 5.573], [1.871, 4.421, 8.988], [0.303, 2.223, 8.723], [7.183, 9.581, 7.462], [1.563, 6.267, 0.791], [6.019, 7.824, 5.684], [5.914, 4.368, 8.984], [4.072, 9.204, 9.468], [0.946, 3.195, 0.381], [9.875, 0.231, 7.516], [3.776, 8.977, 1.242], [3.57, 6.776, 2.823], [6.636, 2.282, 0.344], [2.575, 3.697, 3.769], [9.363, 4.863, 10.464], [4.469, 6.492, 10.153], [0.805, 1.567, 2.841], [10.404, 8.179, 6.313]], "W": [[10.162, 2.651, 2.673], [6.306, 9.63, 5.849], [1.983, 2.609, 9.821], [5.684, 6.12, 8.769], [5.086, 5.603, 2.632], [2.346, 4.024, 5.488]], "Zn": [[2.554, 6.012, 9.98], [7.255, 2.068, 4.559], [8.125, 3.411, 10.759], [9.957, 3.909, 8.657], [5.468, 10.668, 2.995], [10.041, 9.151, 0.655], [0.955, 7.504, 5.093], [5.353, 2.627, 9.791], [0.171, 4.993, 0.8], [8.08, 9.371, 9.205], [9.483, 9.949, 6.01], [2.93, 0.036, 1.368], [5.47, 2.508, 1.888], [5.435, 10.518, 8.766], [2.674, 1.744, 3.526], [2.223, 9.904, 9.85], [8.738, 6.687, 10.37], [4.195, 7.59, 4.65], [9.472, 1.118, 9.154], [1.121, 5.663, 7.677], [2.977, 10.04, 4.788], [7.116, 2.868, 7.539], [0.269, 8.54, 8.224]], "Zr": [[0.971, 0.945, 7.027], [6.722, 5.54, 5.285], [5.428, 8.453, 0.327], [2.017, 7.902, 1.882]]}}, "structure_relaxed_by_dft": {"cubic_cell_side_angstrom": 10.788, "positions_angstrom": {"In": [[8.159, 8.204, 3.006], [3.278, 8.433, 7.612], [8.936, 6.866, 6.916], [4.326, 1.47, 6.687], [0.22, 10.212, 3.331], [7.686, 0.375, 1.138]], "O": [[6.808, 7.289, 9.7], [4.488, 6.574, 7.53], [7.097, 6.01, 7.371], [3.64, 2.956, 10.368], [4.545, 4.228, 1.64], [0.511, 7.966, 3.289], [2.667, 8.291, 5.602], [4.751, 5.649, 4.596], [8.992, 7.578, 1.202], [6.745, 1.364, 2.842], [8.2, 6.694, 4.673], [7.004, 3.578, 5.813], [2.785, 1.045, 5.366], [9.179, 2.322, 4.109], [9.33, 7.887, 8.864], [10.108, 5.243, 7.341], [1.574, 9.934, 7.948], [4.864, 9.508, 4.372], [6.467, 10.028, 10.302], [9.25, 10.058, 2.357], [9.076, 10.537, 10.392], [2.209, 9.961, 2.963], [5.736, 1.574, 8.197], [0.356, 10.736, 5.272], [6.592, 9.369, 1.966], [4.634, 9.994, 6.952], [3.896, 3.591, 6.33], [10.466, 4.413, 2.656], [1.791, 7.228, 8.541], [2.046, 0.857, 10.624], [9.151, 2.197, 1.259], [4.09, 1.179, 2.339], [1.077, 3.001, 6.036], [7.897, 9.554, 4.837], [2.667, 1.664, 8.099], [1.11, 9.049, 0.435], [1.808, 5.73, 5.737], [8.409, 2.715, 8.888], [6.613, 4.807, 3.292], [5.983, 6.827, 1.678], [6.141, 0.734, 5.546], [1.959, 4.394, 8.947], [0.318, 2.235, 8.694], [7.171, 9.512, 7.438], [1.563, 6.258, 0.782], [5.982, 7.772, 5.658], [5.917, 4.349, 9.012], [4.047, 9.191, 9.467], [0.943, 3.229, 0.379], [9.838, 0.316, 7.44], [3.756, 8.94, 1.254], [3.546, 6.748, 2.823], [6.629, 2.244, 0.331], [2.616, 3.688, 3.73], [9.332, 4.866, 10.437], [4.481, 6.491, 10.177], [0.802, 1.573, 2.823], [10.38, 8.173, 6.304]], "W": [[10.146, 2.674, 2.677], [6.286, 9.59, 5.826], [1.975, 2.601, 9.808], [5.688, 6.105, 8.773], [5.069, 5.588, 2.626], [2.402, 4.035, 5.458]], "Zn": [[2.584, 5.991, 9.968], [7.238, 2.089, 4.552], [8.098, 3.409, 10.736], [9.932, 3.909, 8.637], [5.461, 10.665, 3.01], [10.01, 9.139, 0.643], [0.946, 7.49, 5.088], [5.342, 2.598, 9.754], [0.145, 5.018, 0.803], [8.029, 9.337, 9.193], [9.471, 9.946, 5.98], [2.92, 0.017, 1.335], [5.432, 2.499, 1.85], [5.404, 10.496, 8.765], [2.669, 1.732, 3.496], [2.186, 9.888, 9.813], [8.702, 6.681, 10.348], [4.165, 7.552, 4.639], [9.484, 1.108, 9.138], [1.138, 5.632, 7.669], [2.951, 10.02, 4.779], [7.125, 2.855, 7.537], [0.266, 8.508, 8.217]], "Zr": [[0.98, 0.967, 6.986], [6.677, 5.537, 5.296], [5.419, 8.439, 0.35], [1.999, 7.881, 1.885]]}}, "run_times": ["melt and quench on the learned potential PET-MAD-S 1.6 (with VASP's single points, to correct its pressure), 6 runs (97 to 103 atoms): 2,524 to 5,164 s each on 16 vCPUs (AMD EPYC, Intel Xeon).", "r²SCAN+rVV10 relaxation in VASP, 6 runs (97 to 103 atoms): 2,028 to 29,168 s each on 16 vCPUs (AMD EPYC, Intel Xeon).", "r²SCAN response to a field in VASP, 4 runs (97 to 103 atoms): 1,516 to 2,952 s each on 16 vCPUs (AMD EPYC, Intel Xeon).", "r²SCAN+rVV10 force constants in VASP, 4 runs (97 to 103 atoms): 1,723 to 3,651 s each on 16 vCPUs (AMD EPYC).", "r²SCAN+rVV10 elastic constants in VASP, 6 runs (97 to 103 atoms): 3,116 to 5,190 s each on 16 vCPUs (AMD EPYC, Intel Xeon).", "HSE06 levels in VASP, 4 runs (97 to 103 atoms): 293 to 691 s each on 16 vCPUs (AMD EPYC, Intel Xeon).", "r²SCAN optical spectrum in VASP, 4 runs (97 to 103 atoms): 1,248 to 1,583 s each on 16 vCPUs (AMD EPYC, Intel Xeon)."]}